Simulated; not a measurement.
{"formula": "Sr3Au2Ge2", "space_group": "C2/m", "property": "orbital make-up of the electronic states", "method": {"name": "r²SCAN, with Löwdin's projections of the states", "program": "our DFT code", "known_error": "In our tests on 61 crystals, our DFT code and VASP agreed within 0.05 eV on a centre and 1 point on a share nine times in ten, but another choice of orbitals often changes a share by 10 to 60% of itself, and typically moves a centre by 0.1 eV, or by 0.3 for an early metal's d and 0.7 for a metal's p."}, "notes": ["Our DFT code projects the states on free atoms' orbitals, made orthogonal by Löwdin's method, and our own script averages over energy, so counts and shares are approximate.", "A shell's centre is the mean energy of the middle 80% of its filled states, over all its element's atoms, and its marks are the means around their 10% and 90% points. Its count includes its share of the bonds, so a formally empty shell has one too.", "Energies are from the Fermi level, and states are counted down to −12 eV, or −17 for Ge 4s and Ge 4p. A shell may have gaps between its marks, so its centre is a mean and needn't be a level. Weight in a distant band can pull a mark far out, and the centre too.", "Densities of states are of both spins, and are converged to about 5%, except beside narrow peaks and in dips. Those at the Fermi level are averaged over about 0.1 eV, so beside a steep edge they take in its tail.", "The rest of the states lies in shells that aren't named, such as most elements' outer s, or in no orbital, as between the atoms. Most metals' empty p shells aren't projected on, so their neighbours' counts and shares take in part of that weight.", "The empty d shell of Sr is projected on for the shares, and not for the counts.", "The d shell of Sr is wide enough to take in part of the neighbours' states, so its weight at the Fermi level can be too high.", "These states are calculated without spin–orbit coupling, which would split Au 5d."], "structure": {"cell": {"a": 11.362, "b": 4.689, "c": 7.79, "beta": 109.88}, "sites": [["Sr", "2a", 0, 0, 0], ["Sr", "4i", 0.1781, 0, 0.6437], ["Au", "4i", 0.3196, 0, 0.0805], ["Ge", "4i", 0.4676, 0, 0.6417]], "relaxed_in": "r²SCAN", "starting_structure": "a calculated one from the Alexandria database"}, "values": {"filled_shells": {"Au 5d": {"electrons_per_atom": 9.8, "centre_eV": -4.59, "lower_mark_eV": -5.5, "upper_mark_eV": -3.6}, "Ge 4s": {"electrons_per_atom": 1.7, "centre_eV": -8.01, "lower_mark_eV": -9.6, "upper_mark_eV": -3.7}, "Ge 4p": {"electrons_per_atom": 3.6, "centre_eV": -1.82, "lower_mark_eV": -5.0, "upper_mark_eV": -0.4}}, "states_at_the_fermi_level_per_eV_per_atom": 0.43, "mean_states_per_eV_per_atom_in_ranges_from_the_fermi_level": {"−1.5 to 0 eV": 0.51, "−0.3 to 0 eV": 0.53, "0 to 0.3 eV": 0.36, "0 to 1.5 eV": 0.43}, "shares_at_the_fermi_level_percent": {"Ge 4p": 40, "Sr 4d": 38, "Au 5d": 4, "Ge 4s": 1, "the rest": 17}, "states_at_the_fermi_level_per_eV_per_atom_of_its_element": {"Sr 4d": 0.38, "Au 5d": 0.058, "Ge 4s": 0.019, "Ge 4p": 0.6}}, "ground_state": {"method": "r²SCAN", "program": "our DFT code", "energy_above_hull_meV_per_atom": 30, "magnetic_order": "none"}, "notes_on_the_results": {"notes": ["Within 1.5 eV of the Fermi level the density of states, per eV and atom and averaged over about 0.1 eV, is highest (0.70) at −0.85 eV. It stays above half of that from −2.23 to +0.18 eV, which reaches beyond those 1.5 eV. Within 1.5 eV of the Fermi level it is lowest (0.31) at +0.35 eV."]}, "run_times": {"this_property": ["Our DFT code, r²SCAN single point with density of states, 2 runs (7 atoms, 320 k-points, 2,025-point k-mesh for the density of states): 29 to 34 s each on 16 vCPUs (AMD EPYC).", "Of these, the runs added for the analysis of the shells (methods run: r²SCAN) used 9.1 vCPU-minutes.", "Of these, the runs added for the analysis of the Fermi level (methods run: r²SCAN) used 7.7 vCPU-minutes.", "A calculation may also rest on runs that weren't added for it."]}}